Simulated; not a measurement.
{"formula": "Na(O2)4", "space_group": "R-3m", "property": "Bader charges", "method": {"name": "r²SCAN, with Bader's analysis of the density", "program": "our DFT code", "known_error": "In our tests on over 100 crystals, our DFT code's and VASP's mean charges of an element differed by 0.01 e in the median, and by about 0.3 e at most, in perchlorates, where our DFT code's match a calculation with all the electrons."}, "notes": ["Sites are numbered by element in the order of the structure's list, and are given only where an element's atoms differ by 0.05 e or more.", "A Bader charge is not an oxidation state: in a salt it's usually smaller, and in an alloy it also counts how the atoms share the space.", "Our own script averages the atoms' charges, and gives any maximum of the density on a bond between two like atoms of a non-metal or metalloid to those atoms.", "Electrons between the atoms, as in an electride, count as an atom's unless the density has a maximum there.", "The remaining notes are on the crystal's structure and ground state.", "r²SCAN can give a metal moments that are too large, or that the real one lacks, and can choose the wrong order."], "caution": "The crystal's structure or ground state is in some doubt; see the notes after the results.", "structure": {"cell": {"a": 5.925, "c": 13.32}, "sites": [["Na", "3a", 0, 0, 0], ["O", "6c", 0, 0, 0.4548], ["O", "18h", 0.162, 0.838, 0.787]], "relaxed_in": "r²SCAN", "starting_structure": "a guess, made by putting other elements into another crystal's structure, and relaxing or resizing it with learned potentials"}, "values": {"mean_charges_e": {"Na": 0.9, "O": -0.11}, "charges_of_unlike_sites_e": {"O1": -0.01, "O2": -0.15}, "mean_basin_volumes_Å3": {"Na": 8.9, "O": 15.0}}, "ground_state": {"method": "r²SCAN", "program": "our DFT code", "energy_above_hull_meV_per_atom": 19, "magnetic_order": "ferrimagnetic", "kind_of_order_is_decided_in_this_method": false}, "notes_on_the_results": {"notes": ["The basins leave out 4% of the cell, where the density is under 0.001 electrons per bohr³.", "The remaining notes are on the crystal's structure and ground state.", "The crystal's relaxation began in space group Cm with 9 atoms in the primitive cell, and ended within 0.03 Å of the higher symmetry of space group R-3m.", "Learned potentials relaxed some other structures of this formula and put them higher, and DFT didn't calculate them, so one may still be lower.", "The magnetic order is undecided, since the lowest states are too close to rank with confidence.", "The crystal's O₂ or O₃ groups have unpaired electrons, which r²SCAN spreads into a band. The superoxides of K, Rb and Cs are really insulators (Kováčik et al., 2012, arXiv:1206.1423), and this crystal may well be one too."]}, "run_times": {"this_property": ["Our DFT code, r²SCAN single point with Bader charges (9 atoms, 9×9×9 k-mesh, spin-polarised): 54 s on 16 vCPUs (Intel Xeon)."]}}